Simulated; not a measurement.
{"series": "Core levels after a step on bare TiN(100): ZnEt₂ loses one Et after another, the first as it arrives from the gas", "what_changes": "the number of ligands already lost", "about": "These values are gathered from the members' own records, and the series may have further members that aren't given here. A pair of members is compared in the methods that have both. The methods disagree on it if two put it in opposite orders, each by more than any stated margin, and it's otherwise too close to tell if one is within that margin. Signs are counted likewise. A percentage is null where the mean size is within the margin. Agreement between methods doesn't show that they're right.", "quantities": [{"quantity": "Zn 2p3/2 binding energy from the Fermi level, in eV", "methods_and_checks": ["Plane-wave PAW DFT in VASP 6.6.1, as the difference of total energies with and without a core hole, corrected on a surface for the hole's periodic images. Each functional takes the same structure, which r²SCAN+rVV10 in our DFT code relaxed, mostly from a learned potential's proposal. Each element's binding energies are tied to one measured line, so the functionals' agreement on their size shows little, and it's their changes between members that test them. The runs have a frozen core, and on our test molecules r²SCAN's 2p shifts of Al, Si, P and S were on average 6 to 7% larger than all-electron PySCF's, by up to 0.6 eV, and some metals' were off by as large a share or more. A small shift whose initial- and final-state parts nearly cancel can be off by a larger one. A member with unlike atoms of an element gives the sort that its note names. Unless the quantity names an element, that atom can be of another element from one member to the next, as the one that binds comes first. Outside metals each face has its own zero, its vacuum level, so a change of binding energy between faces includes that of their potentials, and spectra wouldn't show it as it stands. Members can differ in their site and coverage, and their own records have the known errors."], "members": [{"member": "0", "note": "2p3/2 of Zn in C2H5Zn, bonded to C, and to 2 Ti of the surface; its sort is unchecked against measurements", "r²SCAN": 1021.42, "RPBE": 1021.37, "PBEsol": 1021.34}, {"member": "1", "note": "2p3/2 of Zn, bonded to Ti of the surface; its sort is unchecked against measurements", "r²SCAN": 1022.4, "RPBE": 1022.37, "PBEsol": 1022.34}], "agreement": {"margin": 0.1, "all methods": {"on_each_member's_sign": {"agree": 2, "disagree": 0}, "on_each_pair's_order": {"agree": 1, "disagree": 0}}, "RPBE against r²SCAN": {"on_each_member's_sign": {"agree": 2, "disagree": 0}, "on_each_pair's_order": {"agree": 1, "disagree": 0}, "mean_difference": -0.04, "mean_absolute_difference_as_percent_of_the_mean_size": 0.0, "mean_absolute_difference_in_changes_between_members_as_percent_of_their_mean_size": 2.0}, "PBEsol against r²SCAN": {"on_each_member's_sign": {"agree": 2, "disagree": 0}, "on_each_pair's_order": {"agree": 1, "disagree": 0}, "mean_difference": -0.07, "mean_absolute_difference_as_percent_of_the_mean_size": 0.0, "mean_absolute_difference_in_changes_between_members_as_percent_of_their_mean_size": 2.0}}}, {"quantity": "C 1s binding energy from the Fermi level, in eV", "methods_and_checks": ["Plane-wave PAW DFT in VASP 6.6.1, as the difference of total energies with and without a core hole, corrected on a surface for the hole's periodic images. Each functional takes the same structure, which r²SCAN+rVV10 in our DFT code relaxed, mostly from a learned potential's proposal. Each element's binding energies are tied to one measured line, so the functionals' agreement on their size shows little, and it's their changes between members that test them. The runs have a frozen core, and on our test molecules r²SCAN's 2p shifts of Al, Si, P and S were on average 6 to 7% larger than all-electron PySCF's, by up to 0.6 eV, and some metals' were off by as large a share or more. A small shift whose initial- and final-state parts nearly cancel can be off by a larger one. A member with unlike atoms of an element gives the sort that its note names. Unless the quantity names an element, that atom can be of another element from one member to the next, as the one that binds comes first. Outside metals each face has its own zero, its vacuum level, so a change of binding energy between faces includes that of their potentials, and spectra wouldn't show it as it stands. Members can differ in their site and coverage, and their own records have the known errors."], "members": [{"member": "0", "note": "1s of C in C2H5, bonded to 2 H and C, and to Ti of the surface; its sort is unchecked against measurements", "r²SCAN": 283.24, "RPBE": 283.22, "PBEsol": 283.25}, {"member": "1", "note": "1s of C in C2H5, bonded to 2 H and C, and to Ti of the surface; its sort is unchecked against measurements", "r²SCAN": 283.32, "RPBE": 283.29, "PBEsol": 283.31}], "agreement": {"margin": 0.1, "all methods": {"on_each_member's_sign": {"agree": 2, "disagree": 0}, "on_each_pair's_order": {"agree": 0, "disagree": 0, "too_close_to_tell": 1}}, "RPBE against r²SCAN": {"on_each_member's_sign": {"agree": 2, "disagree": 0}, "on_each_pair's_order": {"agree": 0, "disagree": 0, "too_close_to_tell": 1}, "mean_difference": -0.025, "mean_absolute_difference_as_percent_of_the_mean_size": 0.0, "mean_absolute_difference_in_changes_between_members_as_percent_of_their_mean_size": null}, "PBEsol against r²SCAN": {"on_each_member's_sign": {"agree": 2, "disagree": 0}, "on_each_pair's_order": {"agree": 0, "disagree": 0, "too_close_to_tell": 1}, "mean_difference": 0.0, "mean_absolute_difference_as_percent_of_the_mean_size": 0.0, "mean_absolute_difference_in_changes_between_members_as_percent_of_their_mean_size": null}}}, {"quantity": "shift from the substrate's own line, of a surface atom that the species has changed, in eV", "methods_and_checks": ["Plane-wave PAW DFT in VASP 6.6.1, as the difference of total energies with and without a core hole, corrected on a surface for the hole's periodic images. Each functional takes the same structure, which r²SCAN+rVV10 in our DFT code relaxed, mostly from a learned potential's proposal. Each element's binding energies are tied to one measured line, so the functionals' agreement on their size shows little, and it's their changes between members that test them. The runs have a frozen core, and on our test molecules r²SCAN's 2p shifts of Al, Si, P and S were on average 6 to 7% larger than all-electron PySCF's, by up to 0.6 eV, and some metals' were off by as large a share or more. A small shift whose initial- and final-state parts nearly cancel can be off by a larger one. A member with unlike atoms of an element gives the sort that its note names. Unless the quantity names an element, that atom can be of another element from one member to the next, as the one that binds comes first. Outside metals each face has its own zero, its vacuum level, so a change of binding energy between faces includes that of their potentials, and spectra wouldn't show it as it stands. Members can differ in their site and coverage, and their own records have the known errors."], "members": [{"member": "0", "note": "2p3/2 of surface Ti bonded to 5 N, and to C of the species; its sort is unchecked against measurements", "r²SCAN": 0.38, "RPBE": 0.26, "PBEsol": 0.23}, {"member": "1", "note": "2p3/2 of surface Ti bonded to 5 N, and to C of the species; its sort is unchecked against measurements", "r²SCAN": 0.4, "RPBE": 0.28, "PBEsol": 0.24}], "agreement": {"margin": 0.1, "all methods": {"on_each_member's_sign": {"agree": 2, "disagree": 0}, "on_each_pair's_order": {"agree": 0, "disagree": 0, "too_close_to_tell": 1}}, "RPBE against r²SCAN": {"on_each_member's_sign": {"agree": 2, "disagree": 0}, "on_each_pair's_order": {"agree": 0, "disagree": 0, "too_close_to_tell": 1}, "mean_difference": -0.12, "mean_absolute_difference_as_percent_of_the_mean_size": 30.8, "mean_absolute_difference_in_changes_between_members_as_percent_of_their_mean_size": null}, "PBEsol against r²SCAN": {"on_each_member's_sign": {"agree": 2, "disagree": 0}, "on_each_pair's_order": {"agree": 0, "disagree": 0, "too_close_to_tell": 1}, "mean_difference": -0.155, "mean_absolute_difference_as_percent_of_the_mean_size": 39.7, "mean_absolute_difference_in_changes_between_members_as_percent_of_their_mean_size": null}}}]}